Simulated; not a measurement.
{"property": "core-level binding energies and their shifts (XPS)", "surface": "bare Cu₂O(111)", "species": "SiH3(NSi2H6) (trisilylamine), after a reaction on the surface. It is split into H8NSi3 (bonded to the surface's Cu and O) and H (bonded to the surface's Cu). Within the adsorbate 1 Si–H bond opened. Within the slab 3 Cu–O bonds opened and 2 Cu–O bonds formed.", "structure_from": "r²SCAN+rVV10 in our DFT code relaxed it, after a search with a learned potential. That search was for the whole adsorbate and met this product on the way, so other products may lie lower, and the barrier to it wasn't calculated. In that functional it lies at -2.83 eV from the clean slab and the free adsorbate.", "series": ["Core levels of the products of the adsorption of the monoaminosilanes on bare Cu₂O(111), changing the amino group", "Core levels of the products of the adsorption of SiH3(NSi2H6) on bare oxides, changing the oxide"], "slab": "The slab was cut from the bulk crystal, with 4 trilayers, of which the lowest 2 are held. Its back is bare and relaxed. Here its cell has 32 O, 64 Cu, 3 Si, 9 H and N in all, on 1.24 nm², which makes 0.81 of the added species per nm². This is the stoichiometric face, whose singly bonded Cu have sunk sideways, 1.6 Å from their sites, and move easily. A face without them may be more stable, and wasn't tried. The clean face is metastable, as a rearranged form of a slab of 96 atoms lies about 0.1 eV lower in r²SCAN+rVV10.", "definition": "A binding energy is the energy that takes one electron out of that atom's core shell, with the other electrons relaxed and the nuclei held, as in the main line of an X-ray photoelectron spectrum (XPS). It counts from the clean face's vacuum level, with the substrate's own lines held where they are on the clean face, as spectra are aligned in practice. A measured spectrum counts from the sample's Fermi level, and so lies several eV lower, so it's the distances between the lines here, the substrate's included, that compare with one. A shift is this line less the other, so that a positive one is a higher binding energy. Its initial-state part is the change in the depth of the shell's Kohn–Sham level without a hole, and its final-state part is the rest, which is negative where the hole is better screened. Satellites, multiplets and vibrations are left out.", "method": "Plane-wave PAW DFT in VASP 6.6.1, in r²SCAN, HSE06 and PBEsol, all on that one structure, with a cutoff of 450 eV, real-space projectors, Gaussian smearing of 0.05 eV, the Γ point, and the Coulomb kernel cut off across the vacuum. The PAW files are O, Cu, Si_GW, H and N_GW. Each energy is the difference of two self-consistent total energies, with and without the hole (ΔSCF). The hole is spherical and has no spin, and the rest of the core is frozen. The runs have no spin. The electron leaves the slab. Our own classical correction turns the thin slab, with a hole in every cell, into a thick solid with one hole. It treats the hole as a charge in a layered dielectric (after Komsa and Pasquarello, Phys. Rev. Lett. 110, 095505, 2013), whose permittivity is the slab's own answer to a field in r²SCAN. With a hole the bands' fillings are held, with few or no empty bands, so VASP's warnings of too few bands and of their order are expected. The energy is minimised until a step gains under 3 meV, or for at most 16 steps (twice, if those still gain over 30), in PBEsol from the ground state's orbitals, and then in each other functional from the last one's. That aims at the state which grows out of the ground state, though where the hole pulls an empty level down, electrons can drift into it. Charges are Bader's, from critic2, and count the hole's own. They're only a rough guide to a shift, since a hole makes its atom's basin swell, and the border between two atoms of one element moves easily. So a species' gain of Bader electrons overstates what the hole draws from the slab, most of all where its atom is bonded to the surface. A bond here is a distance within about 0.4 Å of the sum of two covalent radii. For H that is 0.3 Å, so a line's fragment may be named without an H that bridges to the surface.", "scale": "The calculation gives only differences, so each functional is made to match one measured line of each element, which no shift depends on: Si 2p3/2 at 107.1 eV in SiH4 gas (our estimate from the 107.3 eV that Ozaki et al., 2016 give for Si 2p, which we take for the doublet's centre); N 1s at 405.52 eV in NH3 gas (as given by Jana and Herbert, 2023); Cu 2p3/2 at 932.7 eV from the Fermi level in copper (as given by the X-Ray Data Booklet), with HSE06 made to match r²SCAN on Cu(hfac)(vtms) gas instead; O 1s at 539.9 eV in H2O gas (as given by Ozaki et al., 2016). ", "known_errors": "Our lab check was on OH, water and small molecules on oxides, half of them on TiO₂. r²SCAN missed 14 measured shifts between two lines of one element in one sample by 0.30 eV on average, or 11% of their mean size (HSE06 by 0.31 eV and PBEsol by 0.29 eV), and by 1.1 at most, and had the right sign in 14 of the 14 of 0.2 eV or more. It missed 4 distances between lines of unlike elements by 0.34 eV on average, or 0.16% (HSE06 by 0.26 eV and PBEsol by 0.53 eV), and by 0.5 at most. That met our own marks. It had no case like this one, with such a species on this sort of substrate, so these values' errors may be larger. A transition metal's own line in a compound is less sure: r²SCAN missed 6 measured shifts of Ti, Cr, Fe and Co between gases by 0.45 eV on average, or 18% (HSE06 by 0.30 eV). The scale of Cu is set in a metallic crystal, and carries over to other materials less well. On such scales r²SCAN's binding energies of gases were off from measurements by -0.1 to +0.1 eV for Sn, -1.2 to -0.3 eV for Ti, -1.1 to -0.3 eV for Cr, +0.3 to +0.4 eV for Fe and +0.2 to +0.9 eV for Co (at most 0.3%), and no other element was tested. A distance between such a line and another element's has that error too, and shifts between like compounds should be surer. On the molecules by which we chose the PAW files, r²SCAN's shifts differed on average from those of all-electron PySCF, whose whole core relaxes, by 0.18 eV for Si (7%; 6 molecules; 0.11 eV in the final-state part alone), 0.04 eV for N (1%; 8 molecules; 0.02 eV in the final-state part alone), 0.09 eV for Cu (16%; 3 molecules; 0.10 eV in the final-state part alone) and 0.03 eV for O (2%; 8 molecules; 0.05 eV in the final-state part alone). In tests on a few insulators and semiconductors, a line moved by 0.03 eV on average and 0.16 at most with the holes twice as far apart, at the same coverage (21 holes, in PBEsol); by 0.03 eV on average and 0.10 at most with a thicker slab (9 holes, in PBEsol); by 0.01 eV on average and 0.08 at most with a finer k-mesh (15 holes, in PBEsol); by 0.03 eV on average and 0.13 at most with a cutoff of 600 eV and exact projectors (9 holes, in r²SCAN). Between our thin slabs of one compound, the distance of the substrate's own lines from each other varies by up to about 0.4 eV (0.7 in SrTiO₃). No shift of a surface species from a free molecule was checked against measurements, and such a one also has the error of the face's vacuum level. The lines are for this coverage, and include the field of the species in the other cells. In three PBEsol tests outside metals, a quarter of the coverage moved a line by 0.14 to 0.37 eV, or 14 to 27% of the species' change to the vacuum level. A line also depends on its structure: bonds 0.02 Å shorter moved one molecule's Hf 4f by 0.22 eV.", "not_calculated": "The lines of 1 further sort of atom in or beside the species.", "substrate": {"about": "Its own lines are of a hole on one atom near the clean slab's middle, which is only 4 Å under its outermost atoms, moved by their initial-state shifts to the mean of that element's atoms there.", "binding_energy_eV": {"Cu 2p3/2": {"r²SCAN": 937.39, "HSE06": 937.46, "PBEsol": 937.4}, "O 1s": {"r²SCAN": 535.73, "HSE06": 535.67, "PBEsol": 536.01}}, "standard_deviation_of_those_atoms'_levels_in_r²SCAN_eV": {"Cu": 0.1, "O": 0.0}, "electronic_permittivity_in_the_slab's_middle_in_r²SCAN": 9.6, "change_of_the_vacuum_level_from_the_clean_face's_in_r²SCAN_eV": -0.58}, "lines": [{"line": "Si 2p3/2", "atom": "Si1", "which_is": "Si in H8NSi3, bonded to 3 H and N, and to Cu of the surface", "atoms_like_it_with_itself": 1, "bond_lengths_ang": {"H": [1.47, 1.48, 1.57], "N": [1.72], "surface Cu": [2.81]}, "height_over_the_clean_face's_outermost_heavy_atom_ang": 1.9, "binding_energy_eV": {"r²SCAN": 106.66, "HSE06": 106.84, "PBEsol": 106.55}, "shifts": [{"from": "free SiH3(NSi2H6)'s Si bonded to 3 H and N", "eV": {"r²SCAN": -0.5, "HSE06": -0.32, "PBEsol": -0.56}, "initial-state_part_in_r²SCAN_eV": 1.5, "final-state_part_in_r²SCAN_eV": -2.0}], "in_r²SCAN": {"bader_charge_without_and_with_the_hole_e": [2.72, 1.93], "species'_gain_of_bader_electrons_with_the_hole": 0.35, "correction_for_the_hole's_images_already_included_eV": 2.59}}, {"line": "N 1s", "atom": "N2", "which_is": "N in H8NSi3, bonded to 3 Si", "atoms_like_it_with_itself": 1, "bond_lengths_ang": {"Si": [1.72, 1.74, 1.76]}, "height_over_the_clean_face's_outermost_heavy_atom_ang": 1.8, "binding_energy_eV": {"r²SCAN": 403.24, "HSE06": 403.34, "PBEsol": 403.33}, "shifts": [{"from": "free SiH3(NSi2H6)'s N bonded to 3 Si", "eV": {"r²SCAN": -0.63, "HSE06": -0.53, "PBEsol": -0.68}, "initial-state_part_in_r²SCAN_eV": 1.12, "final-state_part_in_r²SCAN_eV": -1.75}], "in_r²SCAN": {"bader_charge_without_and_with_the_hole_e": [-2.3, -1.74], "species'_gain_of_bader_electrons_with_the_hole": 0.28, "correction_for_the_hole's_images_already_included_eV": 2.61}}, {"line": "Si 2p3/2", "atom": "Si3", "which_is": "Si in H8NSi3, bonded to 2 H and N, and to O of the surface", "atoms_like_it_with_itself": 1, "bond_lengths_ang": {"H": [1.48, 1.48], "N": [1.76], "surface O": [1.63]}, "height_over_the_clean_face's_outermost_heavy_atom_ang": 2.0, "binding_energy_eV": {"r²SCAN": 106.73, "HSE06": 106.8, "PBEsol": 106.63}, "shifts": [{"from": "free SiH3(NSi2H6)'s Si bonded to 3 H and N", "eV": {"r²SCAN": -0.43, "HSE06": -0.35, "PBEsol": -0.48}, "initial-state_part_in_r²SCAN_eV": 1.09, "final-state_part_in_r²SCAN_eV": -1.52}], "in_r²SCAN": {"bader_charge_without_and_with_the_hole_e": [2.89, 2.44], "species'_gain_of_bader_electrons_with_the_hole": 0.36, "correction_for_the_hole's_images_already_included_eV": 2.67}}, {"line": "Si 2p3/2", "atom": "Si4", "which_is": "Si in H8NSi3, bonded to 3 H and N", "atoms_like_it_with_itself": 1, "bond_lengths_ang": {"H": [1.47, 1.49, 1.54], "N": [1.74]}, "height_over_the_clean_face's_outermost_heavy_atom_ang": 1.7, "binding_energy_eV": {"r²SCAN": 106.38, "HSE06": 106.57, "PBEsol": 106.27}, "shifts": [{"from": "free SiH3(NSi2H6)'s Si bonded to 3 H and N", "eV": {"r²SCAN": -0.78, "HSE06": -0.59, "PBEsol": -0.84}, "initial-state_part_in_r²SCAN_eV": 1.22, "final-state_part_in_r²SCAN_eV": -2.0}], "in_r²SCAN": {"bader_charge_without_and_with_the_hole_e": [2.71, 1.96], "species'_gain_of_bader_electrons_with_the_hole": 0.32, "correction_for_the_hole's_images_already_included_eV": 2.57}}, {"line": "Cu 2p3/2", "atom": "Cu5", "which_is": "surface Cu bonded to H and O, and to Si of the species", "atoms_like_it_with_itself": 1, "bond_lengths_ang": {"H": [1.58], "O": [1.89], "species Si": [2.81]}, "height_over_the_clean_face's_outermost_heavy_atom_ang": -0.7, "binding_energy_eV": {"r²SCAN": 938.02, "HSE06": 938.16, "PBEsol": 937.98}, "shifts": [{"from": "the substrate's own line", "eV": {"r²SCAN": 0.62, "HSE06": 0.7, "PBEsol": 0.59}, "initial-state_part_in_r²SCAN_eV": 0.17, "final-state_part_in_r²SCAN_eV": 0.45}], "in_r²SCAN": {"bader_charge_without_and_with_the_hole_e": [0.46, 0.99], "correction_for_the_hole's_images_already_included_eV": 2.27}}, {"line": "O 1s", "atom": "O6", "which_is": "surface O bonded to 2 Cu, and to Si of the species", "atoms_like_it_with_itself": 1, "bond_lengths_ang": {"Cu": [1.84, 1.87], "species Si": [1.63]}, "height_over_the_clean_face's_outermost_heavy_atom_ang": 0.8, "binding_energy_eV": {"r²SCAN": 536.72, "HSE06": 536.68, "PBEsol": 536.86}, "shifts": [{"from": "the substrate's own line", "eV": {"r²SCAN": 0.99, "HSE06": 1.01, "PBEsol": 0.85}, "initial-state_part_in_r²SCAN_eV": -0.16, "final-state_part_in_r²SCAN_eV": 1.15}], "in_r²SCAN": {"bader_charge_without_and_with_the_hole_e": [-1.42, -0.86], "correction_for_the_hole's_images_already_included_eV": 2.48}}, {"line": "Cu 2p3/2", "atom": "Cu7", "which_is": "surface Cu bonded to H and O", "atoms_like_it_with_itself": 1, "bond_lengths_ang": {"H": [1.69], "O": [1.93]}, "height_over_the_clean_face's_outermost_heavy_atom_ang": -0.8, "binding_energy_eV": {"r²SCAN": 937.52, "HSE06": 937.68, "PBEsol": 937.52}, "shifts": [{"from": "the substrate's own line", "eV": {"r²SCAN": 0.12, "HSE06": 0.21, "PBEsol": 0.12}, "initial-state_part_in_r²SCAN_eV": -0.65, "final-state_part_in_r²SCAN_eV": 0.77}], "in_r²SCAN": {"bader_charge_without_and_with_the_hole_e": [0.4, 0.92], "correction_for_the_hole's_images_already_included_eV": 2.28}}, {"line": "Cu 2p3/2", "atom": "Cu8", "which_is": "surface Cu bonded to H and O", "atoms_like_it_with_itself": 3, "bond_lengths_ang": {"H": [1.66], "O": [1.84]}, "height_over_the_clean_face's_outermost_heavy_atom_ang": -1.1, "binding_energy_eV": {"r²SCAN": 938.02, "HSE06": 938.13, "PBEsol": 938.0}, "shifts": [{"from": "the substrate's own line", "eV": {"r²SCAN": 0.63, "HSE06": 0.67, "PBEsol": 0.6}, "initial-state_part_in_r²SCAN_eV": 0.48, "final-state_part_in_r²SCAN_eV": 0.15}], "in_r²SCAN": {"bader_charge_without_and_with_the_hole_e": [0.38, 0.91], "range_of_the_like_atoms'_initial-state_shifts_from_this_one_eV": [-0.17, 0.05], "correction_for_the_hole's_images_already_included_eV": 2.22}}, {"line": "Cu 2p3/2", "atom": "Cu9", "which_is": "surface Cu bonded to 2 O", "atoms_like_it_with_itself": 2, "bond_lengths_ang": {"O": [1.85, 1.96]}, "height_over_the_clean_face's_outermost_heavy_atom_ang": -0.9, "binding_energy_eV": {"r²SCAN": 937.62, "HSE06": 937.72, "PBEsol": 937.61}, "shifts": [{"from": "the substrate's own line", "eV": {"r²SCAN": 0.22, "HSE06": 0.26, "PBEsol": 0.22}, "initial-state_part_in_r²SCAN_eV": -0.26, "final-state_part_in_r²SCAN_eV": 0.48}], "in_r²SCAN": {"bader_charge_without_and_with_the_hole_e": [0.51, 1.06], "range_of_the_like_atoms'_initial-state_shifts_from_this_one_eV": [0.0, 0.16], "correction_for_the_hole's_images_already_included_eV": 2.25}}], "agreement_of_the_functionals": {"shifts_whose_sign_they_agree_on": 9, "shifts_whose_sign_they_disagree_on": 0, "their_mean_span": "0.14 eV, or 25% of the shifts' mean size"}, "clean_face's_top_atoms'_binding_energies_in_r²SCAN_eV": ["O bonded to 3 Cu, 0.0 Å deep: 535.11", "Cu bonded to 2 O, 0.7 Å deep: 937.66", "O bonded to 4 Cu, 1.1 Å deep: 536.13", "Cu bonded to O, 1.2 Å deep: 937.54", "O bonded to 4 Cu, 2.5 Å deep: 535.58"], "structure": {"about": "In Å, with z along the outward normal. The atoms with lines are numbered, and the rest of the species and the slab's nearest atoms follow.", "cell_ang": [[11.965, 0.0, 0.0], [-5.982, 10.362, 0.0], [0.0, 0.0, 22.0]], "atoms": ["Si1 0.00 0.00 0.00", "N2 1.51 0.83 -0.12", "Si3 1.52 2.57 0.13", "Si4 3.05 0.02 -0.18", "Cu5 -1.08 0.10 -2.59", "O6 2.32 3.32 -1.08", "Cu7 4.64 -0.64 -2.67", "Cu8 0.13 2.37 -3.05", "Cu9 7.13 4.87 -2.83", "H 2.98 -1.40 0.20", "H 3.94 0.77 0.74", "H 3.76 0.25 -1.53", "H 2.23 2.85 1.40", "H 0.11 2.99 0.18", "H 0.15 -1.46 0.02", "H -0.75 0.48 1.18", "H -1.09 0.42 -1.04", "H 1.69 1.82 -3.19", "Cu 4.10 3.65 -1.35", "O -1.37 3.01 -2.18", "O 7.69 5.30 -4.55", "Cu 1.89 4.26 -2.64", "O -1.58 -0.04 -4.41", "O 4.53 0.18 -4.41", "O 5.82 4.26 -1.52", "Cu 6.38 2.68 -2.28", "Cu 4.97 5.73 -2.31", "Cu 1.72 1.91 -4.78", "Cu 5.80 -2.81 -2.48", "Cu 2.99 -2.59 -2.77", "Cu 1.45 0.19 -3.14", "Cu 6.13 4.46 -5.17", "Cu 7.21 -0.38 -2.48", "Cu 0.17 -2.21 -2.74", "Cu -1.47 1.69 -5.09", "Cu 0.16 4.29 -4.96", "O 1.72 -1.41 -2.24", "Cu 5.99 -0.78 -5.08", "Cu -2.92 2.24 -2.70", "Cu -0.01 -0.79 -5.09", "Cu -1.52 4.73 -2.72"]}, "run_times": ["the ground state of a slab in VASP, in PBEsol and then r²SCAN and then HSE06, with its answer to a field (109 atoms): 2,652 s on 16 vCPUs (AMD EPYC).", "a core hole of a slab in VASP, in PBEsol and then r²SCAN and then HSE06, 9 runs (109 atoms): 1,789 to 2,179 s each on 16 vCPUs (AMD EPYC, Intel Xeon)."]}